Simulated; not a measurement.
{"property": "adsorption energy", "adsorbate": "ZnMe2", "adsorbate_name": "dimethylzinc", "adsorbate_formula": "C2H6Zn", "surface": "bare C54-TiSi₂(001)", "series": ["Adsorption of ZnMe2 on bare silicides and aluminides, changing the compound"], "definition": "The energy of the slab with one adsorbate, less those of the relaxed clean slab and the free adsorbate, so that a negative one means binding. It has no zero-point, thermal or spin–orbit term.", "method": "Plane-wave PAW DFT, with a dipole correction and Gaussian smearing of 0.2 eV, extrapolated to none. r²SCAN+rVV10 relaxed the slabs at a cutoff of 570 eV with a shifted 2×2 mesh, and their energies are single points with a Γ-centred 3×3 mesh. rev-vdW-DF2, vdW-DF2 and optB88-vdW each relaxed the lowest structure and its references again, with no search of its own (so a looser form may be lower in it) and with the slab scaled to its own lattice, at 510 eV (570 for vdW-DF2 and optB88-vdW). The free adsorbate is in a box, at Γ with 0.01 eV of smearing, relaxed from a conformer that the learned potential OrbMol chose. The DFT code's cutoffs are the middle of a smooth edge, and its single points have its search for lower electronic states. The slab's runs have no spin.", "slab": "The slab was cut from the bulk crystal, with 4 atomic layers. The lowest 2 are held at the bulk's places. Its cell has 32 Ti and 64 Si, and one adsorbate on one side, which is 0.64 per nm².", "search": "The learned potential PET-MAD with D3 and another learned potential proposed poses from 240 starts and 48 further moves. DFT took a few steps in 10 trials, and went on to relax 4. The search was for the whole molecule, and didn't look for its reactions, whose products may lie much lower. Starts were put in contact, so a barrier may lie between the gas and a structure here.", "known_errors": "This sort of face wasn't checked against measurements. On others r²SCAN+rVV10 mostly bound small adsorbates too strongly, with mean errors of 23% for atoms, radicals and CO on bare metals, 31% for other molecules there and 41% on bare conducting compounds. Against the RPA on its own structures, on Cu, Ru, Mo and TiN, r²SCAN+rVV10 bound molecules more strongly by 0.42 eV on average (44%, in 38 cases), and atoms and radicals by 0.45 eV (12%, in 17). rev-vdW-DF2 did so by 21% and 13%. In 70 random cases, two searches that were at least as thorough as this one differed by over 0.05 eV in five (by up to 1.2 eV, or about 50%), and in a sixth only one of them found a minimum with the molecule whole. So a lower structure is missed in a few per cent or more. In 25 cases, 1.3 to 2 times the area moved the energy by 0.02 eV on average (1%), and 0.19 at most. On ten metallic faces two more held layers moved CO's and O's energies by 0.06 eV on average (2%), and by 0.13 at most.", "notes": ["This four-layer slab takes a slight (2×1) distortion, which is calculated and not a measured one.", "The energies here count from a higher, metastable form."], "adsorption_energy_eV": {"r²SCAN+rVV10": -2.04, "rev-vdW-DF2": -1.71, "vdW-DF2": null, "optB88-vdW": null}, "why_null": {"vdW-DF2": "The slab doesn't keep its form in that functional, where atoms of the clean one moved by up to 1.0 Å.", "optB88-vdW": "The slab doesn't keep its form in that functional, where atoms of the clean one moved by up to 1.0 Å."}, "agreement": "The 2 functionals agree on the sign. They span 0.33 eV, or 16% of r²SCAN+rVV10's value.", "log10_of_the_desorption_rate_per_s": {"about": "Only an estimate, which takes the binding energy for the barrier. Its prefactor of 1e16 per second is assumed, and could be off by two or three powers of ten. Each 0.1 eV of error in the energy is about another, and r²SCAN+rVV10 mostly binds too strongly, so the true rate is probably higher, and may lie outside the range. A reaction may come first.", "150 °C": {"r²SCAN+rVV10": -8, "range_over_the_functionals": [-8, -4]}, "300 °C": {"r²SCAN+rVV10": -2, "range_over_the_functionals": [-2, 1]}}, "in_r²SCAN+rVV10": {"geometry": {"about": "A bond here is a distance within 0.4 Å of the sum of two covalent radii, or 0.3 Å with H.", "binding": "Its Zn is bonded to 2 Si and 2 Ti of the surface; 2 of its C are each bonded to 1 Ti of the surface; 2 of its H are each bonded to 1 Ti of the surface.", "bonds_to_the_surface": {"adsorbate Zn (which had bonds to 2 C) to surface Ti": {"ang": [2.77, 2.77], "bond_index_ICOBI": [0.09, 0.09]}, "adsorbate Zn (which had bonds to 2 C) to surface Si": {"ang": [2.43, 2.43], "bond_index_ICOBI": [0.17, 0.17]}, "adsorbate C (which had bonds to 3 H and 1 Zn) to surface Ti": {"ang": [2.55, 2.55], "bond_index_ICOBI": [0.26, 0.26]}, "adsorbate H (which had bonds to 1 C) to surface Ti": {"ang": [2.14, 2.14], "bond_index_ICOBI": [0.05, 0.05]}}, "height_of_its_lowest_Zn_over_the_outermost_Si_and_Ti_ang": 1.78, "its_most_changed_bonds_free_and_adsorbed_ang": {"Zn–C": [[1.914, 2.031], [1.914, 2.031]], "C–H": [[1.092, 1.113], [1.092, 1.113], [1.092, 1.093], [1.092, 1.093]]}, "angles_free_and_adsorbed_deg": {"at its bonded Zn": [[180.0], [129.3]]}, "largest_move_in_the_slab_but_for_H_ang": {"Si": 0.25}, "shortest_distance_to_its_periodic_images_ang": 7.57}, "parts_of_the_energy_eV": {"straining_the_slab": 0.37, "straining_the_adsorbate": 0.86, "joining_the_two_in_those_shapes": -3.27}, "rVV10's_term_within_the_whole_eV": -0.37, "bader_charges_e": {"net_on_the_adsorbate's_atoms": -0.46, "at_its_closest_bonds_before_and_after": {"adsorbate Zn (which had bonds to 2 C)": [0.8, 0.5], "surface Si": [-0.58, -0.58], "adsorbate C (which had bonds to 3 H and 1 Zn)": [-0.37, -0.43], "adsorbate H (which had bonds to 1 C)": [-0.01, -0.07]}}, "dipole_of_the_free_adsorbate_debye": 0.0, "work_function_clean_and_covered_eV": [3.84, 3.77], "d_band_centre_of_the_clean_site_from_the_fermi_level_eV": {"Ti": 0.96}, "other_relaxed_structures": [{"binding": "Its Zn is bonded to 2 Si and 2 Ti of the surface; 2 of its C are each bonded to 1 Ti of the surface; 2 of its H are each bonded to 1 Ti of the surface.", "closest_bonds": ["adsorbate Zn (which had bonds to 2 C) to surface Ti, 2.73 Å", "adsorbate Zn (which had bonds to 2 C) to surface Ti, 2.79 Å"], "energy_from_the_same_zero_eV": -1.97}, {"binding": "Its Zn is bonded to 2 Si and 2 Ti of the surface; 2 of its C are each bonded to 1 Ti of the surface; 2 of its H are each bonded to 1 Ti of the surface. It has gone into one of the slab's bonds. Within the slab 1 Si–Si bond opened and 2 Si–Si bonds formed.", "energy_from_the_same_zero_eV": -1.73}], "structure": {"about": "In Å, from the slab's nearest atom, with z along the outward normal.", "cell_ang": [[12.547, 0.0, 0.0], [-1.763, 12.492, 0.0], [0.0, 0.0, 27.0]], "adsorbate": ["Zn 0.44 2.19 1.64", "C 0.95 3.95 2.51", "H 1.05 4.96 2.05", "H 1.89 3.79 3.04", "H 0.15 4.10 3.25", "C -0.07 0.42 2.51", "H 0.72 0.27 3.24", "H -1.02 0.58 3.04", "H -0.18 -0.58 2.05"], "nearest_atoms_of_the_slab": ["Ti 0.00 0.00 0.00", "Ti 0.87 4.37 0.00", "Si 2.05 1.80 -0.14", "Si -1.18 2.57 -0.14", "Si 0.76 -2.51 -0.15", "Si 0.11 6.89 -0.15", "Si -1.77 -2.47 -0.17", "Si 2.64 6.84 -0.17", "Si -2.80 0.55 -0.19", "Si 3.67 3.83 -0.19", "Si -1.95 4.98 -0.14", "Si 2.82 -0.61 -0.14"]}}, "as_the_other_functionals_relaxed_it": {"rev-vdW-DF2": {"lattice_longer_by_percent": 0.6, "bond_from_its_Zn_to_Ti_ang": 2.8}}, "orbital_levels_from_the_vacuum_eV": {"about": "An empty level within 1.2 eV of the vacuum is left out.", "r²SCAN+rVV10": {"free_adsorbate": {"highest_filled": -6.28}}}, "runs_below": "They are those on the slab with its adsorbate, and any that ran out of memory. The references' had like inputs, and are left out with their warnings. The first steps were stopped after six on purpose, which the DFT code can call a failure.", "run_times": ["relaxations with a learned potential, and not DFT (105 atoms): 19 s on one shared H100.", "search for poses with the learned potential PET-MAD-S 1.6.0 and D3 (105 atoms): 1,150 s on 16 vCPUs (Intel Xeon).", "r²SCAN+rVV10 first steps from several poses in the DFT code, 3 runs (105 atoms): 1,003 to 1,367 s each on 8 vCPUs (AMD EPYC, Intel Xeon).", "r²SCAN+rVV10 relaxation, 4 runs (105 atoms): 86 to 1,230 s each on 8 vCPUs (AMD EPYC, Intel Xeon).", "r²SCAN+rVV10 single point, 3 runs (105 atoms): 808 to 2,329 s each on 16 vCPUs (Intel Xeon).", "rev-vdW-DF2 relaxation (105 atoms): 189 s on 8 vCPUs (Intel Xeon).", "rev-vdW-DF2 single point (105 atoms): 81 s on 16 vCPUs (AMD EPYC).", "vdW-DF2 relaxation (105 atoms): 1,808 s on 8 vCPUs (Intel Xeon).", "vdW-DF2 single point (105 atoms): 131 s on 16 vCPUs (AMD EPYC).", "optB88-vdW relaxation (105 atoms): 878 s on 8 vCPUs (Intel Xeon).", "optB88-vdW single point (105 atoms): 117 s on 16 vCPUs (Intel Xeon)."]}